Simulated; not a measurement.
{"formula": "La3CoWO6S3", "space_group": "P6_3/m", "property": "point defect", "of": {"defect": "Mg on La's site"}, "method": {"name": "DD-RSH-CAM supercell at one k-point, with the atoms held where r²SCAN left them after a search in PBEsol, and corrected for its size", "program": "VASP 6.6.1, with our DFT code for the band gap and the permittivities, our DFT code for the step to the valence-band top, and pydefect 0.10.1 for the correction", "known_error": "Four deep acceptors' levels were 0.4 to 1.2 eV deeper than measured. Any check of this hybrid's levels against measurement, here or in the notes, used r²SCAN's step from the supercell's highest filled level to the valence-band top. None was repeated with the hybrid's own step, which is used here. That step is calculated in our DFT code, and is taken to be the same in VASP."}, "notes": ["Charges from +1 to −1 were calculated, in a supercell of 84 atoms whose images lie 10.9 Å apart. There, at one mean-value k-point, away from Γ, VASP relaxed nine defect structures with PBEsol, and then, with r²SCAN, the best at each charge that the defect held. A relaxation stops, often at its first step in the second functional, once it is predicted to gain under 4 meV more in the first or 8 meV in the second, and that gain is counted. One that runs out of steps may have up to 50 meV left. The size correction (after Kumagai and Oba) uses a static permittivity of 22 to 25 by axis.", "Only the nearest neighbours are listed, so longer bonds may be left out. The host's Co may turn high-spin beside a defect, which wasn't sought, so lower states may have been missed.", "The remaining notes are on the crystal's structure and ground state.", "The gap in r²SCAN is typically 20 to 30% too narrow, by our tests."], "caution": "Some of these results are doubtful; see the notes after them.", "values": {"host_band_gap_eV": 2.68, "stable_charges": [0, -1], "further_charges_may_be_stable": true, "transition_levels": [{"charges": "0/-1", "above_valence_band_eV": null, "below_conduction_band_eV": null}]}, "structure": {"cell": {"a": 9.385, "c": 5.539}, "sites": [["La", "6h", 0.4055, 0.09, 0.25], ["Co", "2b", 0, 0, 0], ["W", "2c", "1/3", "2/3", 0.25], ["O", "12i", 0.1626, 0.5265, 0.0259], ["S", "6h", 0.0441, 0.8318, 0.25]], "relaxed_in": "r²SCAN", "starting_structure": "a calculated one from the Alexandria database"}, "ground_state": {"method": "r²SCAN", "program": "our DFT code", "energy_above_hull_meV_per_atom": 0, "magnetic_order": "none"}, "notes_on_the_results": {"notes": ["VASP then ran DD-RSH-CAM on four of the defect's structures and on the perfect cell, with the atoms held. Those are the states that were stable in r²SCAN or might become so, and the hybrid hasn't tested any other charge. The valence-band top is the perfect cell's highest level, moved by DD-RSH-CAM's own step from its k-point to the true top, and the gap of 2.7 eV is DD-RSH-CAM's by our DFT code. These values leave out spin–orbit coupling, which hardly changes the ground state's gap. The step from the perfect cell's highest filled level to the valence-band top is 0.14 eV, by two DD-RSH-CAM runs in our DFT code on r²SCAN's structures: the perfect supercell at its one k-point, and the crystal's own cell on a k-mesh. Having only one k-point shifts that level, usually downwards through the exact exchange, and counting the step from it cancels that error. DD-RSH-CAM's share of exact exchange falls from 100% at short range to 15% at long range, which is the inverse of the crystal's electronic permittivity, and is half way between at 0.3 Å. Where a band edge is made of d levels whose shell isn't full, DD-RSH-CAM's gap can be far too wide: by 1 to 3 eV in the monoxides from MnO to NiO (Liu et al., 2020, J. Phys.: Condens. Matter 32, 015502). In our tests it is 0.7 eV too wide in TiO₂, whose shell is empty, and in LiCoO₂, whose cobalt has no moment, it is 6.5 eV where HSE06 gives 4.2.", "As the Fermi level rises through the gap, the defect's charge goes from 0 to −1. (0/−1) isn't settled: at a charge of 0, the study in r²SCAN, with self-interaction taken out, traps its hole, and the hybrid binds it less than that study does, and by under 0.6 eV if at all, on a structure from that study. It isn't known whether the defect can turn positive.", "Counting from the valence-band top, the study from r²SCAN's energies, in HSE06's gap of 2.0 eV, has (0/−1) at 0.60 eV. That puts (0/−1) 1.38 eV below HSE06's conduction-band bottom. That study's energy at a charge of 0 isn't plain r²SCAN's, whose self-interaction tends to spread a carrier. The trapped hole's energy is taken from its orbital, as calculated in the same structure without that carrier.", "At a charge of −1, it has 4 O at 2.05 Å and 1 S at 3.20 Å, where La had 6 O at 2.45 to 2.70 Å and 4 S at 2.97 to 3.22 Å (of which 2 O are now 3.39 Å away and 3 S are now 3.58 to 3.65 Å away), and lies 0.8 Å off the site.", "At a charge of +1, DD-RSH-CAM leaves a force of 2.1 eV/Å, net of any in the perfect cell, on an atom of a localised state that misses being stable by 0.20 eV, so that state might gain up to some tenths of an eV by relaxing. With self-interaction taken out, the study in r²SCAN traps a hole 0.60 eV from the valence-band top, at a charge of 0. Methods can differ by half an eV or more on such a carrier, even on one structure.", "These further numbers aren't settled. A state at a charge of 0 isn't counted, since a carrier is bound less than in r²SCAN with its self-interaction taken out. If it is counted, then by DD-RSH-CAM's own states, at +1, 0 and −1, (0/−1) lies 0.12 eV above the valence-band top. The energy of so spread a hole depends on the cell. At its one k-point, the perfect crystal's highest filled level lies 0.14 eV below the valence-band top, and the hole gains up to 0.24 eV by exchange with itself. At a charge of 0 another structure lies 0.06 eV lower, but there some of the charge is in a band.", "No starting structure put a second hole into the first one's distortion, so a state with two may lie lower than any here, which would deepen its level or add one."]}, "run_times": {"this_property": ["Our DFT code, r²SCAN DFPT permittivity and Born charges with their ground state (28 atoms, 96 k-points, further k-points of its own for the field's response): 40 s on 16 vCPUs (Intel Xeon).", "Our DFT code, RPA@r²SCAN dielectric matrix at one q-point with its ground state (28 atoms, 2 k-points, 1,763 empty bands, 150 eV screening cutoff): 68 s on 16 vCPUs (Intel Xeon).", "Our DFT code, DD-RSH-CAM single point (28 atoms, 45 k-points): 4.7 min on 16 vCPUs (Intel Xeon).", "Our DFT code, DD-RSH-CAM's screened stand-in single point with band energies (28 atoms, 45 k-points, bands at 3 k-points): 7.2 min on 16 vCPUs (Intel Xeon).", "Our DFT code, HSE06 single point with band energies (28 atoms, 45 k-points, bands at 3 k-points): 6.4 min on 16 vCPUs (AMD EPYC).", "Our DFT code, r²SCAN single point with band energies (28 atoms, 54 k-points, bands at 4 k-points): 25 s on 4 vCPUs (AMD EPYC).", "Our DFT code, r²SCAN DFPT Γ-point phonons, permittivity and Born charges with their ground state (28 atoms, 96 k-points, further k-points of its own for the field's response): 2.5 min on 16 vCPUs (AMD EPYC).", "pydefect, finite-size charge corrections, 18 runs: 2 to 4 s each on 4 vCPUs, summing to 44 s.", "Our DFT code, DD-RSH-CAM single point of the perfect supercell for the step to the valence-band top (84 atoms, 1 k-point): 48 s on 16 vCPUs (Intel Xeon).", "Our DFT code, DD-RSH-CAM single point with band edges for the step to the valence-band top (28 atoms, 45 k-points): 87 s on 16 vCPUs (Intel Xeon).", "Its runs, timed or not, include those on the perfect crystal, and the semilocal search for the defect's structures."]}}